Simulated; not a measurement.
{"formula": "BaSrIr2N2", "space_group": "P-4m2", "property": "relaxed structure and formation energy", "method": {"name": "r²SCAN", "program": "dft", "known_error": "On compounds other than oxides and halides in our tests, it missed measured formation enthalpies by 0.06 eV per atom and volumes by 1.6% on average. Its competing phases and elements may have used any of our builds. Put on one zero, their energies agreed within 0.13 meV per atom in nine of ten, but about one magnetic run in fifty ended in another state."}, "notes": ["A learned potential took the relaxation's first steps, and DFT finished it. No distortion of lower symmetry was looked for, except any that an order of spins or orbitals brings, so the crystal may be unstable against one.", "The values with spin–orbit coupling rest on a further run, with no atom moved. All the others leave it out.", "The hull is built from a list of measured and predicted phases of these elements, in the same method. Most of those were relaxed by a learned potential and then loosely by DFT, which in a few left the potential's cell as it was.", "In our tests the cohesive energies of 22 transition metals missed by 0.4 eV per atom on average, and a compound carries its elements' errors in proportion.", "The states at the Fermi level are averaged over about 0.1 eV.", "The formation energy is relative to bcc Ba, fcc Sr (ferromagnetic in r²SCAN, unlike the real metal; the moments lower that metal by about 8 meV per Sr atom), fcc Ir and N₂ molecules.", "Our list of phases has no other structure of this formula, so none was compared."], "structure": {"cell": {"a": 3.765, "c": 8.302}, "sites": [["Ba", "1a", 0, 0, 0], ["Sr", "1d", 0, 0, 0.5], ["Ir", "2f", 0.5, 0.5, 0.2654], ["N", "2g", 0, 0.5, 0.2654]], "relaxed_in": "r²SCAN", "before_relaxation": {"source": "a calculated one from the Open Quantum Materials Database", "space_group": "P-4m2", "cell": {"a": 3.789, "c": 8.307}, "sites": [["Ba", "1a", 0, 0, 0], ["Sr", "1d", 0, 0, 0.5], ["Ir", "2f", 0.5, 0.5, 0.2669], ["N", "2g", 0, 0.5, 0.2667]]}}, "values": {"formation_energy_eV_per_atom": -0.692, "energy_above_hull_meV_per_atom": 20, "cohesive_energy_eV_per_atom": 5.3, "band_gap_eV": 0.0, "states_at_fermi_level_per_eV_per_atom": 0.3, "unenhanced_sommerfeld_coefficient_mJ_per_K2_per_mol_of_atoms": 0.71, "density_g_per_cm3": 8.99, "volume_Å3_per_atom": 19.62, "magnetic_order": "none", "formation_energy_with_spin_orbit_eV_per_atom": -0.682, "band_gap_with_spin_orbit_eV": 0.0, "states_at_fermi_level_with_spin_orbit_per_eV_per_atom": 0.32, "dimensions_of_bonding": 3, "is_polar": false, "nearest_neighbours_Å": {"Ir–N": 1.88, "Sr–N": 2.71, "Ba–N": 2.9}, "neighbours": {"Ba": "4 N at 2.90 Å and 8 Ir at 3.46 Å", "Sr": "4 N at 2.71 Å and 8 Ir at 3.30 Å", "Ir": "2 N at 1.88 Å (180° apart), 4 Sr at 3.30 Å and 4 Ba at 3.46 Å", "N": "2 Ir at 1.88 Å (180° apart), 2 Sr at 2.71 Å and 2 Ba at 2.90 Å [NIr₂Sr₂Ba₂ octahedron, angles 81 to 95°]"}, "shortest_distances_of_other_pairs_Å": {"Ba–Ba": 3.77, "Sr–Sr": 3.77, "Ir–Ir": 3.77}, "lowest_mixture_of_other_formulas": [{"formula": "BaIrN", "space_group": "P4/mmm", "share_of_atoms": 0.5, "formation_energy_eV_per_atom": -0.702, "structure_is_from": "our own calculations"}, {"formula": "SrIrN", "space_group": "P4_2/mmc", "share_of_atoms": 0.5, "formation_energy_eV_per_atom": -0.721, "structure_is_from": "OQMD"}], "energy_above_that_mixture_meV_per_atom": 20}, "notes_on_the_results": {"notes": ["Through its 4 N, Ba shares edges with 2 Sr, and corners with 4 Ba (Ba–N–Ba 81°) and 4 Sr. Through its 4 N, Sr shares edges with 2 Ba, and corners with 4 Ba and 4 Sr (Sr–N–Sr 88°). That count leaves out Ir.", "No lower state came from starting with parallel spins."]}, "run_times": {"relaxation_and_ground_state": ["The learned potential PET-MAD, first guess at the structure, which DFT may not use (6 atoms): 12 s on 4 vCPUs (AMD EPYC).", "r²SCAN single point, 5 runs (6 atoms): from 8 s (294 k-points, light settings) to 15 s (726 k-points) on 4 vCPUs (AMD EPYC), summing to 59 s.", "r²SCAN relaxation (6 atoms, 294 k-points, 6 steps): 14 s on 4 vCPUs (AMD EPYC).", "r²SCAN single point with band energies (6 atoms, 384 k-points, bands at 186 k-points): 16 s on 4 vCPUs (AMD EPYC).", "r²SCAN single point with density of states (6 atoms, 144 k-points, 1,152-point k-mesh for the density of states): 17 s on 4 vCPUs (AMD EPYC).", "r²SCAN+SOC single point with density of states (6 atoms, 144 k-points, 1,152-point k-mesh for the density of states): 19 s on 16 vCPUs (AMD EPYC).", "Together these used 13 vCPU-minutes."]}}